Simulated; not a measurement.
{"formula": "V4W5", "space_group": "C2/m", "property": "electric field gradients and quadrupole couplings", "method": {"name": "r²SCAN", "program": "dft", "known_error": "In our tests on 74 crystals, 83 quadrupole couplings of various elements lay typically 10% from the measured ones, and within 25% four times in five, though small ones can be far off."}, "notes": ["The gradients are for atoms at rest. Vzz is the tensor's principal value of largest size. A coupling is the size of eQVzz/h, for the isotope's tabulated quadrupole moment Q (Stone, IAEA, INDC(NDS)-0833, 2021). A site's number counts its element's sites in the structure's order.", "Spin–orbit coupling is left out, which can move the gradients at and beside W. In our tests it moved some heavy elements' by next to nothing, and Bi's in Bi₂Se₃ by over half.", "We haven't compared a gradient at W1, W2 and W3 with measurement, so the known error doesn't cover it."], "caution": "Some of these results are doubtful; see the notes after them.", "values": {"sites": {"V1": {"Vzz_1e21_V_per_m2": -0.76, "asymmetry": 0.61, "Vzz_axis": "along b", "isotope": "51V", "quadrupole_coupling_size_MHz": 0.955, "highest_NQR_line_MHz": 0.197}, "V2": {"Vzz_1e21_V_per_m2": 0.89, "asymmetry": 0.46, "Vzz_axis": "along its bonds to V and W", "isotope": "51V", "quadrupole_coupling_size_MHz": 1.12, "highest_NQR_line_MHz": 0.234}, "W1": {"Vzz_1e21_V_per_m2": -6.48, "asymmetry": 0.34}, "W2": {"Vzz_1e21_V_per_m2": 4.07, "asymmetry": 0.85}, "W3": {"Vzz_1e21_V_per_m2": -0.99, "asymmetry": 0.66}}}, "structure": {"cell": {"a": 9.308, "b": 4.338, "c": 8.013, "beta": 125.39}, "sites": [["V", "4i", 0.002, 0, 0.335], ["V", "4i", 0.3334, 0, 0.7765], ["W", "2a", 0, 0, 0], ["W", "4i", 0.3334, 0, 0.4454], ["W", "4i", 0.3342, 0, 0.112]], "relaxed_in": "r²SCAN", "starting_structure": "a calculated one from the Open Quantum Materials Database"}, "ground_state": {"method": "r²SCAN", "program": "dft", "energy_above_hull_meV_per_atom": 0, "magnetic_order": "none"}, "notes_on_the_results": {"notes": ["By Löwdin's projections, V1's d orbitals hold 3.95 electrons, and dxy + dx²−y² − (dxz + dyz)/2 − dz² is −0.03, with z along the axis of Vzz; V2's d orbitals hold 3.95 electrons, and dxy + dx²−y² − (dxz + dyz)/2 − dz² is +0.04, with z along the axis of Vzz. These counts move charge from anions to cations, so they compare only between sites with like neighbours, and to about 0.03 electron. A positive imbalance makes Vzz more positive, but uneven p orbitals, which aren't counted, often outweigh it.", "At W1, W2 and W3, a coarser mesh of k-points may change the gradient by up to a quarter, or by 0.04 × 10²¹ V/m² where it is small.", "Where the asymmetry is near 1, Vzz's sign and axis say little."]}, "run_times": {"this_property": ["r²SCAN single point with electric field gradients, 2 runs (9 atoms): 14 s (1,536 k-points) and 32 s (3,000 k-points) on 16 vCPUs (AMD EPYC).", "r²SCAN single point (9 atoms, 720 k-points): 16 s on 16 vCPUs (Intel Xeon).", "Together these used 17 vCPU-minutes."]}}